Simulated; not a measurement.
{"formula": "CuZnGaSe3", "space_group": "Cm", "property": "surface energy and band edges", "of": {"face": "(0 1 0)", "termination": "CuZnGaSe3, with CuZnGaSe3 at 1.98 Å beneath it as cut"}, "method": {"name": "r²SCAN on a slab, with HSE06 for the band edges that are marked so", "program": "dft", "known_error": "In our tests on ten faces, ionisation energies were on average 0.4 eV off in HSE06 and 0.8 in r²SCAN, and up to 1.1 and 1.7 too low (MgO), and seven faces' affinities 0.3 and 0.4 eV off on average, and up to 0.9 and 1.2; the surface energy is untested."}, "notes": ["The cut breaks 3.0 Cu–Se (2.39 Å), 3.0 Ga–Se (2.48 Å) and 3.0 Zn–Se (2.45 Å) bonds per nm², for the two new faces together.", "The slab is bare and stoichiometric. A learned potential (PET-OMat) chose its cut and starting positions, from which r²SCAN relaxed it, with its middle held. A reconstruction may have been missed.", "The remaining notes are on the crystal's structure and ground state.", "r²SCAN puts Cu's and Ag's filled d levels too high, so such a compound's gap is typically 0.6 to 1.1 eV too narrow, and can close."], "structure": {"cell": {"a": 13.153, "b": 3.971, "c": 5.63, "beta": 115.33}, "sites": [["Cu", "2a", 0, 0, 0], ["Zn", "2a", 0.3358, 0, 0.3422], ["Ga", "2a", 0.6635, 0, 0.6838], ["Se", "2a", 0.1636, 0, 0.4212], ["Se", "2a", 0.4996, 0, 0.763], ["Se", "2a", 0.8347, 0, 0.0857]], "relaxed_in": "r²SCAN", "starting_structure": "a calculated one from the Materials Project", "slab": {"atoms": 54, "thickness_A": 17.9, "surface_cell": {"a": 5.63, "b": 11.89, "gamma": 90.0}}}, "values": {"surface_energy_J_per_m2": 0.4, "ionisation_energy_eV": 4.88, "electron_affinity_eV": 4.45, "ionisation_energy_hse06_eV": 5.44, "electron_affinity_hse06_eV": 4.24, "gap_at_face_eV": 0.43, "tensile_surface_stress_averaged_over_directions_N_per_m": 0.5, "outer_atoms_move_out_from_slab_middle_A": {"Cu": -0.55, "Se": {"least": 0.07, "greatest": 0.32}, "Zn": -0.52, "Ga": -0.53}}, "ground_state": {"method": "r²SCAN", "program": "dft", "energy_above_hull_meV_per_atom": 15, "magnetic_order": "none"}, "run_times": {"this_property": ["The learned potential PET-OMat, first guess at the structure, which DFT may not use (6 atoms): 8 s on 4 vCPUs (Intel Xeon).", "The learned potential PET-OMat, screening and relaxations of candidate slabs, 5 runs (at most 128 atoms): from 33 s (1 face) to 3.1 min (15 faces) on 16 vCPUs, summing to 6.0 min.", "r²SCAN relaxation in a fixed cell (36 atoms, 8 k-points, cell with vacuum, 4 steps): 4 s on one H100 GPU.", "r²SCAN relaxation in a fixed cell (54 atoms, 8 k-points, cell with vacuum, 5 steps): 95 s on 16 vCPUs (AMD EPYC).", "r²SCAN single point, 18 runs: from 15 s (12 atoms, 140 k-points) to 4.7 min (48 atoms, 56 k-points, cell with vacuum) on 16 vCPUs, summing to 28 min.", "r²SCAN single point, 6 runs: from 19 s (6 atoms, 255 k-points) to 2.4 min (6 atoms, 1,540 k-points) on 4 vCPUs, summing to 5.1 min.", "r²SCAN single point with band energies (54 atoms, 15 k-points, bands at 22 k-points, cell with vacuum): 2.7 min on 16 vCPUs (AMD EPYC).", "r²SCAN single point with band energies, 2 runs (6 atoms, 135 k-points, bands at 1 k-point): 11 to 12 s each on 4 vCPUs (AMD EPYC).", "HSE06 single point with band energies (6 atoms, 135 k-points, bands at 3 k-points): 32 s on 16 vCPUs (AMD EPYC).", "HSE06 single point (36 atoms, 6 k-points, cell with vacuum): 21 min on 16 vCPUs (AMD EPYC).", "Together these used 16 vCPU-hours and 4 s of an H100.", "These runs were for 7 cuts of its faces together."]}}